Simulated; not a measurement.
{"formula": "BaN2", "space_group": "C2/c", "property": "phonon-limited electrical resistivity", "method": {"name": "An attempt at harmonic phonons and their coupling to each spin's electrons by linear response in PBEsol, without spin–orbit coupling", "program": "dft", "known_error": "It leaves out magnons and disorder of the spins, and in our tests it gave 0.24 to 0.79 times the measured resistivities of seven magnets that are ordered at 300 K, and Fe's current a polarisation of 21%, against 77% measured in a film (arXiv:2412.20531)."}, "notes": ["It's in PBEsol since the DFT code's linear response in r²SCAN doesn't take magnets.", "The remaining notes are on the crystal's structure and ground state.", "r²SCAN makes azides too stable beside N₂. So an azide can seem stable though the real one would release energy by giving off N₂."], "caution": "The crystal's structure or ground state is in some doubt; see the notes after the results.", "structure": {"cell": {"a": 7.162, "b": 4.406, "c": 7.324, "beta": 105.28}, "sites": [["Ba", "4e", 0, 0.1989, 0.25], ["N", "8f", 0.2033, 0.3552, 0.9546]], "relaxed_in": "r²SCAN", "starting_structure": "a measured one from the Crystallography Open Database"}, "values": {"resistivity_300K_microohm_cm": null}, "ground_state": {"method": "r²SCAN", "program": "dft", "energy_above_hull_meV_per_atom": 0, "magnetic_order": "antiferromagnetic"}, "notes_on_the_results": {"notes": ["No value is given. PBEsol loses its moments, so the response would be of another state than the ground state's. Either state may be the real one.", "The remaining notes are on the crystal's structure and ground state.", "An estimate puts this formula's other structure higher. It rests on a stored DFT result in the DFT code's r²SCAN.", "Only some starts reach its moments, and DFT often gives such a metal moments that the real one lacks, so this one's may not be real.", "In its magnetic order, a distortion strains the crystal by up to 0.3%, which is averaged out in the structure that is given."]}, "run_times": {"this_property": ["PBEsol single point (12 atoms, 48 k-points, spin-polarised): 13 s on 4 vCPUs (AMD EPYC).", "PBEsol single point, 2 runs (12 atoms, 432 k-points): 13 s and 19 s (spin-polarised) on 16 vCPUs (AMD EPYC).", "PBEsol relaxation (12 atoms, 180 k-points, 6 steps): 16 s on 16 vCPUs (AMD EPYC).", "Together these used 14 vCPU-minutes."]}}